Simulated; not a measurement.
{"formula": "CaSc2Zn9", "space_group": "R-3m", "property": "optical response and colour of a metal", "method": {"name": "r²SCAN", "program": "dft", "known_error": "In our tests on 21 metals, its reflectance near 633 nm missed the measured one by 4 percentage points in the median, but by 19 to 28 in copper, TiN and AuAl₂, and in an earlier test by 38 in VN."}, "notes": ["The spectrum is that of independent particles, without local fields or spin–orbit coupling. The free electrons' damping isn't calculated, but taken as 0.1 eV. The transitions between bands are smeared by 0.1 eV, and their lifetimes, which would smooth peaks and dips, are left out.", "A reflectance is a flat surface's at normal incidence, and the colour is that of its mirror reflection in daylight. They and ε are means over polarisations. The film is free-standing and has that mean ε, and the sunlight is AM1.5G. The sphere is far smaller than the wavelength, and a value for a range is a mean over photon energy. The dip is the lowest clear local minimum from 390 to 750 nm, and its place is only rough.", "The lowest plasmon is taken as the first energy at which ε₁ rises through zero with an ε₂ under 2, or under 5 if that zero is sharp. The strongest peak of energy loss can lie far higher. Over 8 eV ε₁ often grazes zero, so the plasmon can be many eV wide, and another zero could have counted. Its energy hasn't been tested against measurement."], "structure": {"cell": {"a": 5.276, "c": 24.994}, "sites": [["Ca", "3a", 0, 0, 0], ["Sc", "6c", 0, 0, 0.1455], ["Zn", "3b", 0, 0, 0.5], ["Zn", "6c", 0, 0, 0.3351], ["Zn", "18h", 0.1629, 0.8371, 0.2484]], "relaxed_in": "r²SCAN", "starting_structure": "a calculated one from the Alexandria database"}, "values": {"unscreened_plasma_energy_of_free_electrons_eV": 4.6, "least_unscreened_plasma_energy_over_polarisations_eV": 4.3, "polarisation_of_plasmon_and_onset": "none, as they are those of the mean ε", "lowest_plasmon_eV": 12.08, "interband_onset_eV": null, "reflectance_percent": {"450 nm": 46, "550 nm": 43, "633 nm": 59, "650 nm": 62}, "permittivity_at_633_nm": {"ε1": -6.7, "ε2": 9.3}, "dip_in_reflectance": {"wavelength_nm": 550, "reflectance_percent": 43}, "interband_ε2": {"0.5 eV": 94, "0.75 eV": 60, "1 eV": 34, "1.25 eV": 24, "1.5 eV": 18, "2 eV": 8.7, "3 eV": 13, "5 eV": 7.6}, "plasmonic_quality_−ε1/ε2_at_633_nm": 0.72, "colour_CIELAB": {"L*": 74, "a*": 8, "b*": 0, "C*": 8}, "sunlight_absorbed_by_an_opaque_piece_percent": 35, "daylight_through_a_10_nm_film_percent": 39, "width_of_hyperbolic_range_eV": 0.0, "absorption_of_a_small_sphere_in_water_um2_per_um3": {"400 to 700 nm": 20, "700 to 1350 nm": 4.7}, "mean_interband_ε2_from_800_to_2500_nm": 43}, "ground_state": {"method": "r²SCAN", "program": "dft", "energy_above_hull_meV_per_atom": 0, "magnetic_order": "none"}, "notes_on_the_results": {"notes": ["The free electrons' plasma energy is 4.60 eV (4.7 across c and 4.3 along c). The mean ε₁ first rises through zero at 2.25 eV, but with an ε₂ of 10 that is too damped to count as a plasmon. The lowest zero that is sharp, or has little loss, is the plasmon at 12.08 eV.", "Up to 8 eV, the mean ε₂ of the transitions between bands has a local peak of 15 at 3.5 eV. It is already over 1 at 0.3 eV, the lowest energy that is looked at, so no onset is given. A clear window, in which it stays under 1 just above the plasmon, is looked for only where the plasmon lies under 5 eV.", "At 633 nm, by axis, ε is −4.4 + 8.0i across c and −11 + 12i along c. Depending on the polarisation, it reflects 53% across c and 69% along c, a contrast of 16 points.", "Between 0.5 and 5 eV, a small sphere of it in water absorbs with its most prominent peak at 2.04 eV, where its cross-section for each volume is 23 μm² per μm³ and ε is −2.3 + 8.0i for the polarisation that absorbs most. By 5 eV that cross-section has risen further, to 70. The sphere's plasmon needs ε₁ near −3.5 and a small ε₂.", "From 2.15 eV to 3.33 eV, ε₁ is negative for one polarisation and positive for another. But to count as hyperbolic it has to be larger in size than ε₂ in both, and no such range is 0.05 eV wide. Within that stretch it comes nearest at 2.32 eV, where ε is 2.5 + 11i across c and −2.8 + 12i along c."]}, "run_times": {"this_property": ["r²SCAN single point with independent-particle optics (12 atoms, 320 k-points, 148 bands, k·p interpolation between the k-points): 96 s on 4 vCPUs (AMD EPYC)."]}}